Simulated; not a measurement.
{"formula": "PbS", "space_group": "Fm-3m", "property": "the cohesive energy, and the share of it that comes from correlation", "method": {"name": "AFQMC on cohesion, starting from the crystal as relaxed in r²SCAN+rVV10", "program": "Our DFT code; VASP 6.6.1", "as_run": ["Our DFT code calculated the energy by auxiliary-field quantum Monte Carlo (AFQMC) for the structure that r²SCAN+rVV10 relaxed, in a supercell of 8 atoms at one k-point, with a basis made from PBEsol's orbitals. VASP carried it to the infinite crystal by the random-phase approximation (RPA) on Hartree–Fock orbitals."], "by_quantity": ["cohesive energy: AFQMC"], "in_general": "Auxiliary-field quantum Monte Carlo (AFQMC), without a constraint, in a supercell of up to 168 electrons, carried to the infinite crystal by Hartree–Fock and the random-phase approximation (RPA). It leaves out vibrations and spin–orbit coupling. Our DFT code does the random walk, with harder atomic datasets than a ground state's, at their own cutoff. VASP gives Hartree–Fock and the RPA. Our own scripts choose the supercells, extrapolate in the basis and the k-mesh, and add the parts.", "caveats": ["The error is judged from tests against measurements, the walk's noise and the supercell's shape."]}, "notes": ["Our DFT code calculated the energy by auxiliary-field quantum Monte Carlo (AFQMC) for the structure that r²SCAN+rVV10 relaxed, in a supercell of 8 atoms at one k-point, with a basis made from PBEsol's orbitals. VASP carried it to the infinite crystal by the random-phase approximation (RPA) on Hartree–Fock orbitals.", "All of these leave out spin–orbit coupling, which lowers a free atom of Pb. That would make a measured cohesive energy lower by up to 0.72 eV per atom, which the error doesn't include.", "The error is judged from tests against measurements, the walk's noise and the supercell's shape. Much of it cancels between two forms of one formula, whose corrections have differed by about 0.02 eV per atom in our runs. The walk had 260 orbitals, and was carried to a complete basis by walking with more for each electron in a cell of 2 atoms."], "caution": "Some of these results are doubtful; see the notes after them.", "values": {"cohesive_energy_by_AFQMC_in_eV_per_atom": 3.78, "correction_by_AFQMC_to_the_cohesive_energy_in_eV_per_atom": 0.02, "share_of_the_cohesive_energy_that_comes_from_correlation_in_%": 55}, "structure": {"cell": {"a": 5.941}, "sites": [["Pb", "4a", 0, 0, 0], ["S", "4b", 0.5, 0.5, 0.5]], "relaxed_in": "r²SCAN+rVV10", "starting_structure": "a measured one from the Crystallography Open Database"}, "notes_on_the_results": {"notes": ["Cohesive energy by AFQMC: 3.78 ± 0.14 eV per atom, from free atoms that are calculated in the same way, without zero-point motion.", "r²SCAN+rVV10 itself gives 3.76 eV per atom, so the correction by AFQMC is 0.02 ± 0.14.", "That correction is no more than its error, so it doesn't settle whether the two methods disagree.", "On the same structure, Hartree–Fock gives 1.71 eV per atom, and with the RPA's correlation on its orbitals it gives 3.30. The walk adds 0.48 to that, since the RPA overstates the free atoms' correlation more than the crystal's. So correlation gives 55 ± 2% of the cohesive energy."], "on_the_method": {"uncertainty_of_the_calculation": {"cohesive energy": "0.14 eV per atom"}}}, "run_times": {"this_calculation": ["Our DFT code, PBEsol ground state (2 atoms, 80 k-points): 1 s on 4 vCPUs (Intel Xeon).", "Our DFT code, free-projection AFQMC energy with its PBEsol orbitals (8 atoms, 1 k-point, 80 correlated electrons, 260 orbitals, statistical error of 1.3 meV per atom): 12 min on 32 vCPUs (Intel Xeon).", "Our DFT code, free-projection AFQMC energy with its PBEsol orbitals, 3 runs (2 atoms, 1 k-point, 20 correlated electrons): from 28 s (65 orbitals, statistical error of 1.3 meV per atom) to 6.3 min (230 orbitals, statistical error of 2.0 meV per atom) on 16 vCPUs (Intel Xeon), summing to 8.0 min."]}}